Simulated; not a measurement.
{"formula": "Ca3Cu2Ge2", "space_group": "Pbcm", "property": "relaxed structure and formation energy", "method": {"name": "r²SCAN", "program": "dft", "known_error": "On alloys and other crystals with few anions or none in our tests, it missed measured formation enthalpies by 0.05 eV per atom and volumes by 1.5% on average. Its competing phases and elements may have used any of our builds. Put on one zero, their energies agreed within 0.13 meV per atom in nine of ten, but about one magnetic run in fifty ended in another state."}, "notes": ["A learned potential took the relaxation's first steps, and DFT finished it. No distortion of lower symmetry was looked for, except any that an order of spins or orbitals brings, so the crystal may be unstable against one.", "The hull is built from a list of measured and predicted phases of these elements, in the same method. Most of those were relaxed by a learned potential and then loosely by DFT, which in a few left the potential's cell as it was.", "In our tests the cohesive energies of 22 transition metals missed by 0.4 eV per atom on average, and a compound carries its elements' errors in proportion.", "A label such as Ca1 counts that element's sites, in the structure's order.", "The formation energy is relative to fcc Ca, fcc Cu and diamond Ge.", "Our list of phases has no other structure of this formula, so none was compared."], "caution": "Some of these results are doubtful; see the notes after them.", "values": {"formation_energy_eV_per_atom": -0.508, "energy_above_hull_meV_per_atom": 25, "cohesive_energy_eV_per_atom": 3.62, "band_gap_eV": 0.0, "states_at_fermi_level_per_eV_per_atom": 0.09, "unenhanced_sommerfeld_coefficient_mJ_per_K2_per_mol_of_atoms": 0.2, "density_g_per_cm3": 4.38, "volume_Å3_per_atom": 21.26, "magnetic_order": "none", "dimensions_of_bonding": 3, "is_polar": false, "nearest_neighbours_Å": {"Cu–Ge": 2.52, "Ca–Ge": 2.94, "Ca–Cu": 2.95}, "neighbours": {"Ca1": "5 Ge at 2.94 to 3.30 Å, 4 Cu (2 at 3.14 and 2 at 3.19 Å) and 6 Ca (2 at 3.43, 2 at 3.68 and 2 at 3.70 Å)", "Ca2": "4 Cu at 2.95 to 3.23 Å, 5 Ge at 3.05 to 3.54 Å and 6 Ca at 3.43 to 3.81 Å", "Cu": "3 Ge (1 at 2.52, 1 at 2.54 and 1 at 2.55 Å), 1 Cu at 2.62 Å and 6 Ca at 2.95 to 3.23 Å", "Ge1": "4 Cu (2 at 2.54 and 2 at 2.55 Å) and 8 Ca at 3.21 to 3.54 Å [distorted icosahedron]", "Ge2": "2 Cu at 2.52 Å (118° apart) and 7 Ca at 2.94 to 3.14 Å"}, "lowest_mixture_of_other_formulas": [{"formula": "CaCuGe", "space_group": "Pnma", "share_of_atoms": 0.5, "formation_energy_eV_per_atom": -0.515, "structure_is_from": "the Materials Project"}, {"formula": "Ca2Ge", "space_group": "Pnma", "share_of_atoms": 0.357, "formation_energy_eV_per_atom": -0.723, "structure_is_from": "the Materials Project"}, {"formula": "CaCu5", "space_group": "P6/mmm", "share_of_atoms": 0.143, "formation_energy_eV_per_atom": -0.115, "structure_is_from": "the Materials Project"}], "energy_above_that_mixture_meV_per_atom": 25}, "structure": {"cell": {"a": 5.556, "b": 8.125, "c": 13.185}, "sites": [["Ca", "4d", 0.1552, 0.2426, 0.25], ["Ca", "8e", 0.3731, 0.6183, 0.6057], ["Cu", "8e", 0.1105, 0.5292, 0.0857], ["Ge", "4c", 0.1428, 0.25, 0], ["Ge", "4d", 0.3246, 0.5907, 0.25]], "relaxed_in": "r²SCAN", "before_relaxation": {"source": "a calculated one from the Alexandria database", "space_group": "Pbcm", "cell": {"a": 5.619, "b": 8.163, "c": 13.291}, "sites": [["Ca", "4d", 0.1527, 0.2436, 0.25], ["Ca", "8e", 0.3728, 0.6167, 0.6059], ["Cu", "8e", 0.1122, 0.5324, 0.0862], ["Ge", "4c", 0.1462, 0.25, 0], ["Ge", "4d", 0.3282, 0.5921, 0.25]]}}, "notes_on_the_results": {"notes": ["The states at the Fermi level are averaged over about 0.1 eV. Its bands overlap so little that this average may be what gives it most of them, so they and the Sommerfeld coefficient are only rough.", "No moments survive from a start with parallel spins.", "It has no gap, as the valence and conduction bands overlap, by at least 0.12 eV.", "Its bands, in r²SCAN, touch or overlap only slightly, and that functional can close a real gap."]}, "run_times": {"relaxation_and_ground_state": ["The learned potential PET-MAD, first guess at the structure, which DFT may not use (28 atoms): 11 s on 4 vCPUs (Intel Xeon).", "r²SCAN single point (28 atoms, 16 k-points, spin-polarised): 50 s on 4 vCPUs (Intel Xeon).", "r²SCAN single point, 3 runs (28 atoms): from 23 s (60 k-points, light settings) to 29 s (60 k-points, spin-polarised, light settings) on 16 vCPUs (Intel Xeon), summing to 78 s.", "r²SCAN relaxation (28 atoms, 105 k-points, 5 steps): 44 s on 16 vCPUs (Intel Xeon).", "r²SCAN single point with band energies, 3 runs (28 atoms, 105 k-points): from 26 s (bands at 27 k-points) to 55 s (bands at 102 k-points) on 16 vCPUs (Intel Xeon), summing to 2.0 min.", "Together these used 68 vCPU-minutes."]}}